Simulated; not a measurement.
{"formula": "Ba3CaMg8", "space_group": "R3m", "property": "optical response and colour of a metal", "method": {"name": "r²SCAN", "program": "dft", "known_error": "In our tests on 21 metals, its reflectance near 633 nm missed the measured one by 4 percentage points in the median, but by 19 to 28 in copper, TiN and AuAl₂, and in an earlier test by 38 in VN."}, "notes": ["The spectrum is that of independent particles, without local fields or spin–orbit coupling. The free electrons' damping isn't calculated, but taken as 0.1 eV. The transitions between bands are smeared by 0.1 eV, and their lifetimes, which would smooth peaks and dips, are left out.", "A reflectance is a flat surface's at normal incidence, and the colour is that of its mirror reflection in daylight. They and ε are means over polarisations. The film is free-standing and has that mean ε, and the sunlight is AM1.5G. The sphere is far smaller than the wavelength, and a value for a range is a mean over photon energy. The dip is the lowest clear local minimum from 390 to 750 nm, and its place is only rough.", "The lowest plasmon is taken as the first energy at which ε₁ rises through zero with an ε₂ under 2, or under 5 if that zero is sharp. The strongest peak of energy loss can lie far higher. Over 8 eV ε₁ often grazes zero, so the plasmon can be many eV wide, and another zero could have counted. Its energy hasn't been tested against measurement."], "values": {"unscreened_plasma_energy_of_free_electrons_eV": 2.88, "least_unscreened_plasma_energy_over_polarisations_eV": 2.63, "polarisation_of_plasmon_and_onset": "across c", "lowest_plasmon_eV": 9.06, "interband_onset_eV": null, "reflectance_percent": {"450 nm": 56, "550 nm": 63, "633 nm": 75, "650 nm": 75}, "permittivity_at_633_nm": {"ε1": -12, "ε2": 8.0}, "dip_in_reflectance": {"wavelength_nm": 480, "reflectance_percent": 51}, "interband_ε2": {"0.5 eV": 86, "0.75 eV": 62, "1 eV": 41, "1.25 eV": 22, "1.5 eV": 18, "2 eV": 7.3, "3 eV": 6.7, "5 eV": 1.7}, "plasmonic_quality_−ε1/ε2_at_633_nm": 1.5, "colour_CIELAB": {"L*": 84, "a*": 7, "b*": 9, "C*": 11}, "sunlight_absorbed_by_an_opaque_piece_percent": 29, "daylight_through_a_10_nm_film_percent": 46, "width_of_hyperbolic_range_eV": 0.0, "absorption_of_a_small_sphere_in_water_um2_per_um3": {"400 to 700 nm": 30, "700 to 1350 nm": 4.3}, "mean_interband_ε2_from_800_to_2500_nm": 42}, "structure": {"cell": {"a": 6.519, "c": 31.957}, "sites": [["Ba", "3a", 0, 0, 0], ["Ba", "3a", 0, 0, 0.1255], ["Ba", "3a", 0, 0, 0.5013], ["Ca", "3a", 0, 0, 0.6256], ["Mg", "3a", 0, 0, 0.3122], ["Mg", "3a", 0, 0, 0.8139], ["Mg", "9b", 0.1656, 0.8344, 0.8981], ["Mg", "9b", 0.1691, 0.8309, 0.3944]], "relaxed_in": "r²SCAN", "starting_structure": "a calculated one from the Alexandria database"}, "ground_state": {"method": "r²SCAN", "program": "dft", "energy_above_hull_meV_per_atom": 19, "magnetic_order": "none"}, "notes_on_the_results": {"notes": ["The free electrons' plasma energy is 2.88 eV (3.0 across c and 2.6 along c). The plasmon is given for light polarised across c, where the crystal conducts best. With the transitions between bands, the lowest plasmon lies at 9.06 eV, where that polarisation's ε₁ rises through zero and ε₂, with the free electrons' part, is 0.20.", "Up to 8 eV, the mean ε₂ of the transitions between bands has a local peak of 8.6 at 2.7 eV. For light polarised across c, the ε₂ of the transitions between bands is already over 1 at 0.3 eV, the lowest energy that is looked at, so no onset is given. A clear window, in which it stays under 1 just above the plasmon, is looked for only where the plasmon lies under 5 eV.", "At 633 nm, depending on the polarisation, it reflects 74% across c and 76% along c, a contrast of 2 points.", "The absorption of a small sphere of it in water has no strong, clear peak between 0.5 and 5 eV, but rises to 291 μm² per μm³ by 5 eV. The sphere's plasmon needs ε₁ near −3.5 and a small ε₂."]}, "run_times": {"this_property": ["r²SCAN single point with independent-particle optics (12 atoms, 196 k-points, 188 bands, k·p interpolation between the k-points): 2.5 min on 4 vCPUs (AMD EPYC)."]}}